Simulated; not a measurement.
{"formula": "YZr2Ga4", "space_group": "I4/mmm", "property": "electric field gradients and quadrupole couplings", "method": {"name": "r²SCAN", "program": "dft", "known_error": "In our tests on 74 crystals, 83 quadrupole couplings of various elements lay typically 10% from the measured ones, and within 25% four times in five, though small ones can be far off."}, "notes": ["The gradients are for atoms at rest. Vzz is the tensor's principal value of largest size. A coupling is the size of eQVzz/h, for the isotope's tabulated quadrupole moment Q (Stone, IAEA, INDC(NDS)-0833, 2021)."], "caution": "Some of these results are doubtful; see the notes after them.", "values": {"sites": {"Y": {"Vzz_1e21_V_per_m2": 9.38, "asymmetry": 0.0}, "Zr": {"Vzz_1e21_V_per_m2": -4.95, "asymmetry": 0.0, "isotope": "91Zr", "quadrupole_coupling_size_MHz": 21.1, "highest_NQR_line_MHz": 6.32}, "Ga": {"Vzz_1e21_V_per_m2": -7.08, "asymmetry": 0.47, "Vzz_axis": "at right angles to c", "isotope": "69Ga", "quadrupole_coupling_size_MHz": 29.3, "highest_NQR_line_MHz": 15.2}}}, "structure": {"cell": {"a": 6.846, "c": 5.941}, "sites": [["Y", "2a", 0, 0, 0], ["Zr", "4d", 0, 0.5, 0.25], ["Ga", "8h", 0.308, 0.308, 0]], "relaxed_in": "r²SCAN", "starting_structure": "a calculated one from the Alexandria database"}, "ground_state": {"method": "r²SCAN", "program": "dft", "energy_above_hull_meV_per_atom": 123, "magnetic_order": "none"}, "notes_on_the_results": {"notes": ["By Löwdin's projections, Ga's p orbital along the axis of Vzz holds 0.85 electrons, and the two across it 0.75 each on average. These counts move charge from anions to cations, so they compare only between sites with like neighbours, and to about 0.03 electron. In our tests an imbalance of under 0.2 electron followed the gradient poorly.", "At Y and Zr, a coarser mesh of k-points may change the gradient by up to a quarter, or by 0.04 × 10²¹ V/m² where it is small."]}, "run_times": {"this_property": ["r²SCAN single point with electric field gradients (7 atoms, 2,916 k-points): 7 s on 16 vCPUs (AMD EPYC).", "r²SCAN single point with electric field gradients (7 atoms, 11×11×11 k-mesh): 28 s on 4 vCPUs (Intel Xeon).", "r²SCAN single point (7 atoms, 9×9×9 k-mesh): 19 s on 4 vCPUs (Intel Xeon).", "Together these used 5.0 vCPU-minutes."]}}